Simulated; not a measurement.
{"material": "amorphous SiO₂/largely crystalline HfO₂ with an oxide layer of 50% Gd and 50% Tm", "family": "dipole layers between amorphous silica and largely crystalline hafnia", "design": {"dopant": "Tm", "codopant": "Gd", "share": 50}, "added_cations_1e14_per_cm2": {"Gd": 3.63, "Tm": 3.63}, "method": "Learned potentials made this structure. NEP89 quenched the two films, and PET-MAD relaxed them, and then, with every mass set to 25 u, melted the middle of the stack at 5000 K, held it at 3200 K for 4.5 ps, cooled it to 1400 K in 9 ps and then to 100 K, and relaxed it. r²SCAN in VASP at 420 eV (PAW, Γ point, dipole correction) then relaxed it for up to 12 steps, towards 0.12 eV/Å. Atoms tagged 0 stayed where the potentials put them, and those tagged 2 moved as one body. A threshold shift is the vacuum step of a blank, which is the same stack with a layer of HfO₂, less this stack's. The learned potential is poor for open 4f shells, so it melted Y in place of Gd, and only the DFT relaxation tells the two apart. There Gd is trivalent, with its 4f electrons held in the core, so their levels are left out of the gap. The learned potential is poor for open 4f shells, so it melted Lu in place of Tm, and only the DFT relaxation tells the two apart. There Tm is trivalent, with its 4f electrons held in the core, so their levels are left out of the gap. Our DFT code has no PAW file of Eu, Gd or Yb with 4f in the core, so VASP calculated these cells. The undoped ones are our DFT code's.", "check_against_measurements": "This method missed its check: for six elements, differences between mean shifts were 0.32 V off, where 0.25 was allowed and predicting no change gives 0.44. That supports a large change's direction, and not its size. The other quantities are unchecked. Measured with Gd alone, in other stacks: about −0.35 V from a cap of unknown dose, though +0.11 V without the gate's silicon overlayer (Caraveo-Frescas et al., Applied Physics Letters, 2012). No measured shift was compared for Tm.", "limits": "There is no silicon channel, gate metal or fixed charge, and the layer was put at the interface by hand. The potentials have no explicit long-range electrostatics. PET-MAD's energies favour large dipoles more than r²SCAN's do, so it probably exaggerates differences between layers. The slab's free faces can set its gap. The melt's height is fixed by an assumed volume for each oxide, which the added thickness mostly repeats.", "note": "This is one small glass. Its step scatters from glass to glass by 0.6 to 1.2 V, depending on the layer, so only the mean of many is a prediction. A state's shares are of its weight inside VASP's PAW spheres, and another division would give other shares.", "caution": "Some of these results are doubtful; see the notes after them.", "zero_of_the_shifts": "The blank only adds HfO₂ to HfO₂, which should shift nothing, yet its vacuum step lies 0.26 ± 0.05 V from that of the stack with no layer, for an unknown cause. So the zero of these shifts is unsure by about that much, and those from the blank were mostly more negative than the measured ones.", "threshold_shift_of_all_cells_V": {"mean": -0.281, "standard_error": 0.082, "cells": 128, "mean_from_the_stack_with_no_layer": -0.016}, "r2SCAN": {"vacuum_step_hafnia_less_silica_eV": -1.257, "slab_gap_eV": 4.418, "highest_filled_state_shares": {"O": 0.91, "Si": 0.0, "Hf": 0.03, "Gd": 0.01, "Tm": 0.05}, "lowest_empty_state_shares": {"O": 0.14, "Si": 0.0, "Hf": 0.86, "Gd": 0.0, "Tm": 0.0}, "threshold_shift_V": -0.336, "largest_force_left_eV_per_angstrom": 0.273, "dopants": {"Gd": {"effective_coordination_number": 5.35, "oxygen_bond_angstrom": 2.304, "share_of_its_oxygens_on_Si": 0.33, "share_of_its_oxygens_on_Hf": 0.61}, "Tm": {"effective_coordination_number": 4.96, "oxygen_bond_angstrom": 2.199, "share_of_its_oxygens_on_Si": 0.53, "share_of_its_oxygens_on_Hf": 0.53}}, "Si_O_Si_bridges": 42, "oxygens_on_one_Si": 12, "O_O_bonds": 0}, "structure_from_the_learned_potentials": {"cell_angstrom": [10.5, 10.5, 29.0], "elements": "O O O Si O Si O Si O O O Si Si O Si O Si O O Si O O O Si Si O O O Si Si O Si O Si O Si O Si O Si O O Si O Si O O O O Si O O O O O O O O O O Si O Si O Si O O O O O Si O O O O O Hf O Hf Hf Hf Hf O O O O Hf O O Hf O O Hf O O Hf O O Hf O O O Hf O O O O Hf O Hf Hf O O O Hf O Hf O Hf O Hf O O Hf O O O O O O O O O O Hf Hf O Hf O Hf O O Hf O O O O Gd Gd O O O Tm O O Gd Tm Tm O O O Gd O Tm", "tags": "00010110010111000001011011011100011010101001101101001010110000110101000111112111221121212222221222112111212122122211121211122221211211212212211211111111111111111111", "positions_angstrom": [[5.747, 2.725, 7.519], [1.735, 3.892, 5.55], [0.318, 4.396, 7.696], [6.346, 2.969, 8.987], [6.294, 5.914, 7.379], [4.816, 4.379, 11.337], [1.732, 3.782, 9.856], [0.259, 4.372, 6.069], [9.318, 0.576, 5.288], [8.83, 5.324, 12.554], [5.131, 6.697, 5.283], [1.106, 7.208, 13.601], [0.754, 4.919, 9.174], [2.134, 1.662, 11.742], [8.843, 1.992, 5.948], [10.344, 5.91, 5.666], [7.461, 5.685, 8.481], [9.013, 8.357, 5.928], [1.593, 8.544, 7.652], [6.864, 8.249, 10.35], [6.5, 4.325, 5.328], [5.477, 8.853, 9.772], [2.702, 7.204, 13.901], [5.953, 2.95, 5.93], [1.508, 8.004, 9.202], [6.633, 8.11, 11.945], [3.918, 0.04, 8.515], [10.034, 5.104, 10.233], [10.234, 5.094, 11.876], [4.177, 8.933, 8.856], [9.634, 3.344, 5.459], [9.035, 6.769, 6.13], [1.346, 0.962, 8.321], [1.93, 3.235, 11.404], [6.135, 3.896, 12.224], [6.416, 5.857, 5.749], [0.522, 8.815, 10.128], [2.049, 9.017, 6.17], [7.008, 1.549, 9.42], [10.226, 0.905, 8.351], [7.212, 6.738, 9.745], [4.352, 7.884, 7.622], [3.193, 3.701, 6.278], [1.434, 6.383, 9.054], [6.393, 3.179, 13.716], [0.735, 9.336, 5.312], [3.026, 8.312, 9.829], [4.883, 5.978, 11.533], [9.304, 1.963, 7.517], [8.02, 0.557, 10.213], [8.743, 6.346, 7.703], [9.842, 10.011, 7.625], [0.584, 3.712, 12.189], [4.4, 3.028, 5.365], [7.898, 9.456, 9.953], [3.531, 5.275, 6.759], [5.177, 3.626, 9.912], [3.384, 3.843, 11.876], [7.236, 1.981, 5.613], [2.794, 10.474, 6.277], [9.833, 9.723, 6.025], [7.792, 6.409, 5.175], [8.362, 0.97, 13.221], [9.909, 0.558, 13.178], [3.943, 6.858, 6.385], [9.621, 0.914, 9.877], [7.516, 4.09, 8.798], [0.82, 6.215, 12.351], [2.828, 7.73, 5.572], [3.059, 2.506, 7.4], [2.815, 0.906, 7.63], [7.717, 0.881, 11.739], [5.332, 0.38, 19.285], [5.114, 2.215, 13.861], [0.326, 2.583, 17.793], [0.148, 7.537, 17.908], [0.454, 5.58, 23.395], [4.14, 2.952, 18.0], [9.177, 3.726, 18.225], [0.659, 1.556, 19.534], [2.205, 8.245, 22.29], [7.453, 5.581, 23.395], [2.38, 4.732, 16.071], [9.691, 9.8, 16.487], [7.455, 6.833, 21.811], [7.687, 10.225, 18.794], [9.203, 8.244, 22.293], [5.708, 2.809, 20.172], [7.452, 4.109, 22.007], [5.7, 2.993, 22.297], [0.453, 9.36, 22.007], [9.202, 4.433, 23.822], [7.455, 0.329, 23.401], [7.451, 1.582, 21.819], [7.85, 7.582, 14.734], [0.454, 0.328, 23.401], [5.708, 9.682, 23.822], [2.203, 4.431, 23.825], [3.553, 0.948, 13.316], [2.19, 2.766, 20.269], [7.456, 9.362, 22.004], [5.764, 8.114, 20.099], [7.303, 6.758, 19.704], [7.301, 2.673, 18.081], [5.698, 1.625, 23.773], [5.471, 5.313, 16.842], [2.202, 6.873, 23.763], [0.636, 6.774, 19.681], [5.703, 6.876, 23.765], [3.952, 5.581, 23.393], [5.757, 4.11, 18.397], [3.95, 4.108, 22.005], [9.201, 9.68, 23.825], [9.205, 1.623, 23.773], [5.864, 9.222, 18.208], [9.152, 7.717, 20.104], [6.264, 9.009, 14.579], [2.201, 1.621, 23.776], [9.364, 9.127, 18.228], [5.701, 4.435, 23.819], [3.841, 1.744, 19.594], [5.408, 5.593, 19.704], [2.594, 1.292, 14.923], [2.201, 2.99, 22.3], [0.453, 6.832, 21.81], [3.954, 6.833, 21.81], [2.206, 9.679, 23.82], [7.437, 7.786, 17.931], [9.206, 6.874, 23.767], [10.421, 10.28, 19.391], [2.386, 0.963, 18.495], [0.453, 1.581, 21.818], [2.322, 5.965, 18.708], [2.226, 8.033, 20.231], [9.201, 2.993, 22.299], [3.821, 6.944, 19.542], [3.95, 1.582, 21.818], [5.706, 8.245, 22.291], [9.328, 4.723, 16.477], [3.956, 0.328, 23.4], [3.958, 9.361, 22.006], [9.153, 2.465, 20.008], [7.251, 1.434, 19.677], [0.453, 4.108, 22.008], [0.498, 8.642, 13.143], [7.645, 5.161, 18.53], [2.758, 9.785, 12.332], [7.509, 5.907, 16.153], [6.872, 6.079, 12.836], [7.812, 2.376, 13.798], [5.264, 7.216, 14.297], [10.324, 5.055, 19.113], [0.817, 10.222, 11.701], [5.813, 9.672, 16.326], [6.65, 4.544, 14.576], [3.859, 6.393, 15.858], [9.535, 9.036, 14.623], [0.653, 5.768, 16.73], [7.765, 10.254, 14.126], [0.309, 6.962, 15.005], [4.897, 9.87, 13.468], [2.359, 2.519, 16.66], [4.321, 7.838, 17.815], [4.059, 8.076, 12.433]]}, "structure_after_r2SCAN": {"cell_angstrom": [10.5, 10.5, 29.0], "elements": "O O O Si O Si O Si O O O Si Si O Si O Si O O Si O O O Si Si O O O Si Si O Si O Si O Si O Si O Si O O Si O Si O O O O Si O O O O O O O O O O Si O Si O Si O O O O O Si O O O O O Hf O Hf Hf Hf Hf O O O O Hf O O Hf O O Hf O O Hf O O Hf O O O Hf O O O O Hf O Hf Hf O O O Hf O Hf O Hf O Hf O O Hf O O O O O O O O O O Hf Hf O Hf O Hf O O Hf O O O O Gd Gd O O O Tm O O Gd Tm Tm O O O Gd O Tm", "tags": "00010110010111000001011011011100011010101001101101001010110000110101000111112111221121212222221222112111212122122211121211122221211211212212211211111111111111111111", "positions_angstrom": [[5.747, 2.725, 7.519], [1.735, 3.892, 5.55], [0.318, 4.396, 7.696], [6.353, 2.962, 8.976], [6.294, 5.914, 7.379], [4.846, 4.332, 11.266], [1.794, 3.761, 9.823], [0.259, 4.372, 6.069], [9.318, 0.576, 5.288], [8.924, 5.095, 12.624], [5.131, 6.697, 5.283], [1.191, 7.082, 13.46], [0.762, 4.87, 9.175], [2.268, 1.587, 11.604], [8.843, 1.992, 5.948], [10.344, 5.91, 5.666], [7.461, 5.685, 8.481], [9.013, 8.357, 5.928], [1.593, 8.544, 7.652], [6.875, 8.236, 10.32], [6.5, 4.325, 5.328], [5.387, 8.753, 9.88], [2.791, 7.063, 13.685], [5.953, 2.95, 5.93], [1.468, 7.966, 9.181], [6.768, 8.097, 11.92], [3.918, 0.04, 8.515], [10.028, 4.956, 10.226], [10.286, 4.923, 11.858], [4.148, 8.919, 8.864], [9.634, 3.344, 5.459], [9.035, 6.769, 6.13], [1.346, 0.962, 8.321], [2.022, 3.169, 11.349], [6.192, 3.797, 12.086], [6.416, 5.857, 5.749], [0.458, 8.767, 10.086], [2.049, 9.017, 6.17], [7.011, 1.557, 9.439], [10.226, 0.905, 8.351], [7.221, 6.718, 9.746], [4.352, 7.884, 7.622], [3.193, 3.701, 6.278], [1.397, 6.351, 9.056], [6.424, 3.058, 13.576], [0.735, 9.336, 5.312], [2.984, 8.268, 9.797], [4.955, 5.928, 11.416], [9.304, 1.963, 7.517], [8.01, 0.513, 10.17], [8.743, 6.346, 7.703], [9.842, 10.011, 7.625], [0.666, 3.564, 12.159], [4.4, 3.028, 5.365], [7.82, 9.446, 9.768], [3.531, 5.275, 6.759], [5.128, 3.583, 9.838], [3.427, 3.84, 11.867], [7.236, 1.981, 5.613], [2.794, 10.474, 6.277], [9.833, 9.723, 6.025], [7.792, 6.409, 5.175], [8.372, 0.818, 13.188], [9.927, 0.435, 13.124], [3.943, 6.858, 6.385], [9.611, 0.89, 9.872], [7.516, 4.09, 8.798], [0.859, 6.091, 12.224], [2.828, 7.73, 5.572], [3.059, 2.506, 7.4], [2.815, 0.906, 7.63], [7.703, 0.673, 11.716], [5.151, 0.028, 19.107], [5.141, 2.1, 13.697], [0.174, 2.221, 17.618], [-0.147, 7.132, 17.739], [0.255, 5.152, 23.193], [3.987, 2.615, 17.822], [9.047, 3.366, 18.051], [0.501, 1.166, 19.333], [2.006, 7.817, 22.089], [7.254, 5.153, 23.193], [2.322, 4.42, 15.84], [9.613, 9.544, 16.437], [7.255, 6.406, 21.61], [7.504, 9.851, 18.675], [9.004, 7.816, 22.092], [5.538, 2.445, 19.975], [7.252, 3.682, 21.806], [5.501, 2.566, 22.095], [0.253, 8.932, 21.806], [9.002, 4.005, 23.621], [7.255, -0.099, 23.199], [7.252, 1.155, 21.618], [7.903, 7.419, 14.606], [0.254, -0.1, 23.2], [5.508, 9.254, 23.621], [2.004, 4.003, 23.623], [3.657, 0.773, 13.149], [2.008, 2.374, 20.081], [7.257, 8.934, 21.802], [5.55, 7.725, 19.925], [7.093, 6.377, 19.534], [7.16, 2.318, 17.886], [5.499, 1.198, 23.572], [5.41, 4.976, 16.663], [2.002, 6.446, 23.561], [0.417, 6.392, 19.497], [5.504, 6.448, 23.563], [3.753, 5.153, 23.191], [5.628, 3.742, 18.183], [3.75, 3.68, 21.803], [9.002, 9.252, 23.624], [9.005, 1.196, 23.572], [5.69, 8.874, 18.077], [8.948, 7.34, 19.944], [6.301, 8.83, 14.463], [2.001, 1.193, 23.574], [9.177, 8.778, 18.11], [5.501, 4.007, 23.617], [3.673, 1.392, 19.399], [5.21, 5.228, 19.464], [2.609, 0.978, 14.709], [2.002, 2.563, 22.098], [0.254, 6.405, 21.608], [3.754, 6.406, 21.608], [2.006, 9.251, 23.619], [7.246, 7.433, 17.795], [9.006, 6.446, 23.565], [10.281, 9.883, 19.246], [2.228, 0.601, 18.314], [0.254, 1.153, 21.616], [2.112, 5.643, 18.442], [2.03, 7.613, 20.045], [9.002, 2.565, 22.097], [3.623, 6.564, 19.333], [3.751, 1.154, 21.616], [5.507, 7.817, 22.089], [9.253, 4.414, 16.347], [3.756, -0.1, 23.199], [3.758, 8.933, 21.805], [8.972, 2.075, 19.815], [7.08, 1.091, 19.481], [0.254, 3.68, 21.806], [0.584, 8.527, 13.042], [7.512, 4.79, 18.403], [2.84, 9.682, 12.148], [7.485, 5.714, 16.069], [6.982, 5.991, 12.727], [7.84, 2.254, 13.701], [5.33, 7.049, 14.168], [10.172, 4.647, 19.013], [0.867, 10.159, 11.644], [5.746, 9.364, 16.214], [6.632, 4.417, 14.44], [3.83, 6.12, 15.653], [9.577, 8.859, 14.537], [0.603, 5.454, 16.538], [7.795, 10.128, 14.131], [0.433, 6.801, 14.881], [4.977, 9.73, 13.34], [2.232, 2.208, 16.428], [4.169, 7.487, 17.636], [4.14, 7.983, 12.241]]}, "notes_on_the_results": {"known_limit": "Where our DFT code holds a lanthanide's 4f shell in the core, it uses pslibrary's PAW files with an added f projector. That projector was set by agreement with VASP, so a repeat in VASP isn't wholly independent. "}, "run_times": ["melt and quench of 2 cells with the learned potential PET-MAD, 64 runs (164 atoms): 3,252 to 5,712 s each on 4 vCPUs (AMD EPYC, Intel Xeon).", "r²SCAN relaxation in VASP, 128 runs (164 atoms): 1,380 to 11,804 s each on 16 vCPUs (AMD EPYC, Intel Xeon).", "HSE06 single point in VASP, 4 runs (164 atoms): 1,364 to 2,276 s each on 16 vCPUs (AMD EPYC)."]}